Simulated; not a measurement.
{"series": "AlN with n La on cation sites, in a cell of 48 formula units, with the dopants in quasi-random arrangement 2, stress-free", "what_changes": "the number n", "about": "These values are gathered from the members' own records, and the series may have further members that aren't given here. A pair of members is compared in the methods that have both. The methods disagree on it if two put it in opposite orders, each by more than any stated margin, and it's otherwise too close to tell if one is within that margin. Signs are counted likewise. A percentage is null where the mean size is within the margin. Agreement between methods doesn't show that they're right.", "quantities": [{"quantity": "the rock salt phase's energy over the wurtzite phase's, in meV per formula unit", "methods_and_checks": ["DFT, from structures that the learned potential PET-MAD proposed. Each semilocal functional has its own relaxations, and any other method is a single point on those of r²SCAN+rVV10. Rock salt's cations are always quasi-random. The nearest checks against measurements follow, for r²SCAN+rVV10. The dopant's share past which rock salt is lower than wurtzite, against where it first appears in films: 33% off on 4 values (mark 25%). This missed our marks. It's 49% against 35 to 40% in AlScN, 37% against 58% in ZnMgO, and 19% against 30% in AlCrN."], "members": [{"member": "n = 0 (Al48N48)", "r²SCAN+rVV10": 300.9, "r²SCAN": 342.2, "PBEsol": 208.7, "LDA": 194.0, "HSE06": 290.4, "RPA@r²SCAN": 313.4}, {"member": "n = 4 (Al44La4N48)", "r²SCAN+rVV10": 427.0, "r²SCAN": 461.9, "PBEsol": 326.3, "LDA": 321.8, "HSE06": 420.8}, {"member": "n = 8 (Al40La8N48)", "note": "No value, as the rock salt phase distorted past our own limit of 0.40 Å rms."}, {"member": "n = 12 (Al36La12N48)", "note": "No value, as the rock salt phase distorted past our own limit of 0.40 Å rms."}], "agreement": {"margin": 2.0, "all methods": {"on_each_member's_sign": {"agree": 2, "disagree": 0}, "on_each_pair's_order": {"agree": 1, "disagree": 0}}, "r²SCAN against r²SCAN+rVV10": {"on_each_member's_sign": {"agree": 2, "disagree": 0}, "on_each_pair's_order": {"agree": 1, "disagree": 0}, "mean_difference": 38.1, "mean_absolute_difference_as_percent_of_the_mean_size": 10.5, "mean_absolute_difference_in_changes_between_members_as_percent_of_their_mean_size": 5.1}, "PBEsol against r²SCAN+rVV10": {"on_each_member's_sign": {"agree": 2, "disagree": 0}, "on_each_pair's_order": {"agree": 1, "disagree": 0}, "mean_difference": -96.4, "mean_absolute_difference_as_percent_of_the_mean_size": 26.5, "mean_absolute_difference_in_changes_between_members_as_percent_of_their_mean_size": 6.7}, "LDA against r²SCAN+rVV10": {"on_each_member's_sign": {"agree": 2, "disagree": 0}, "on_each_pair's_order": {"agree": 1, "disagree": 0}, "mean_difference": -106.0, "mean_absolute_difference_as_percent_of_the_mean_size": 29.1, "mean_absolute_difference_in_changes_between_members_as_percent_of_their_mean_size": 1.3}, "HSE06 against r²SCAN+rVV10": {"on_each_member's_sign": {"agree": 2, "disagree": 0}, "on_each_pair's_order": {"agree": 1, "disagree": 0}, "mean_difference": -8.35, "mean_absolute_difference_as_percent_of_the_mean_size": 2.3, "mean_absolute_difference_in_changes_between_members_as_percent_of_their_mean_size": 3.4}}}, {"quantity": "the wurtzite phase's gap, in eV", "methods_and_checks": ["DFT, from structures that the learned potential PET-MAD proposed. Each semilocal functional has its own relaxations, and any other method is a single point on those of r²SCAN+rVV10. The gap counts a defect's level. The nearest checks against measurements follow. The HSE06 gap, against AlScN, AlBN, AlYN and ZnMgO films: 12% off on 13 values (mark 10%); the changes are 39% off; 7 of 8 go the right way. This missed our marks."], "members": [{"member": "n = 0 (Al48N48)", "r²SCAN+rVV10": 4.89, "r²SCAN": 4.9, "PBEsol": 4.11, "LDA": 4.42, "HSE06": 5.63, "G₀W₀@r²SCAN": 6.42}, {"member": "n = 4 (Al44La4N48)", "r²SCAN+rVV10": 3.34, "r²SCAN": 3.36, "PBEsol": 2.74, "LDA": 2.86, "HSE06": 4.18}, {"member": "n = 8 (Al40La8N48)", "r²SCAN+rVV10": 2.77, "r²SCAN": 2.8, "PBEsol": 2.26, "LDA": 2.34, "HSE06": 3.57}, {"member": "n = 12 (Al36La12N48)", "r²SCAN+rVV10": 2.26, "r²SCAN": 2.3, "PBEsol": 1.79, "LDA": 1.84, "HSE06": 3.03}], "agreement": {"margin": 0.03, "all methods": {"on_each_member's_sign": {"agree": 4, "disagree": 0}, "on_each_pair's_order": {"agree": 6, "disagree": 0}}, "r²SCAN against r²SCAN+rVV10": {"on_each_member's_sign": {"agree": 4, "disagree": 0}, "on_each_pair's_order": {"agree": 6, "disagree": 0}, "mean_difference": 0.025, "mean_absolute_difference_as_percent_of_the_mean_size": 0.8, "mean_absolute_difference_in_changes_between_members_as_percent_of_their_mean_size": 1.2}, "PBEsol against r²SCAN+rVV10": {"on_each_member's_sign": {"agree": 4, "disagree": 0}, "on_each_pair's_order": {"agree": 6, "disagree": 0}, "mean_difference": -0.59, "mean_absolute_difference_as_percent_of_the_mean_size": 17.8, "mean_absolute_difference_in_changes_between_members_as_percent_of_their_mean_size": 12.1}, "LDA against r²SCAN+rVV10": {"on_each_member's_sign": {"agree": 4, "disagree": 0}, "on_each_pair's_order": {"agree": 6, "disagree": 0}, "mean_difference": -0.45, "mean_absolute_difference_as_percent_of_the_mean_size": 13.6, "mean_absolute_difference_in_changes_between_members_as_percent_of_their_mean_size": 2.6}, "HSE06 against r²SCAN+rVV10": {"on_each_member's_sign": {"agree": 4, "disagree": 0}, "on_each_pair's_order": {"agree": 6, "disagree": 0}, "mean_difference": 0.787, "mean_absolute_difference_as_percent_of_the_mean_size": 23.8, "mean_absolute_difference_in_changes_between_members_as_percent_of_their_mean_size": 3.9}}}, {"quantity": "the barrier to uniform reversal by the layered hexagonal structure, in meV per formula unit", "methods_and_checks": ["DFT, from structures that the learned potential PET-MAD proposed. Each semilocal functional has its own relaxations, and any other method is a single point on those of r²SCAN+rVV10. A barrier is its top over the starting state, so it leaves out the larger climb from any lower structure on the way. Barriers have no measured values. The nearest checks against measurements follow, for r²SCAN+rVV10. The steepest slope of a uniform reversal's energy against its polarisation, in stress-free cells, against alloy films' coercive fields: 4.0 times as large on 9 values (mark 50%). This missed our marks. In clamped AlScN it's 6 times. Films switch by nuclei and moving walls. That slope's relative changes, against those of coercive fields: the changes are 39% off; 12 of 14 go the right way. This met our marks."], "members": [{"member": "n = 0 (Al48N48)", "r²SCAN+rVV10": 226.2, "r²SCAN": 234.8, "PBEsol": 194.5, "LDA": 194.1, "HSE06": 223.6, "RPA@r²SCAN": 243.0}, {"member": "n = 4 (Al44La4N48)", "r²SCAN+rVV10": 278.8, "r²SCAN": 286.9, "PBEsol": 231.3, "LDA": 233.7, "HSE06": 272.7}, {"member": "n = 8 (Al40La8N48)", "r²SCAN+rVV10": 301.4, "r²SCAN": 306.7, "PBEsol": 250.5, "LDA": 255.0, "HSE06": 294.3}, {"member": "n = 12 (Al36La12N48)", "r²SCAN+rVV10": 248.2, "r²SCAN": 251.6, "PBEsol": 208.2, "LDA": 210.7, "HSE06": 242.5}], "agreement": {"margin": 2.0, "all methods": {"on_each_member's_sign": {"agree": 4, "disagree": 0}, "on_each_pair's_order": {"agree": 6, "disagree": 0}}, "r²SCAN against r²SCAN+rVV10": {"on_each_member's_sign": {"agree": 4, "disagree": 0}, "on_each_pair's_order": {"agree": 6, "disagree": 0}, "mean_difference": 6.35, "mean_absolute_difference_as_percent_of_the_mean_size": 2.4, "mean_absolute_difference_in_changes_between_members_as_percent_of_their_mean_size": 7.2}, "PBEsol against r²SCAN+rVV10": {"on_each_member's_sign": {"agree": 4, "disagree": 0}, "on_each_pair's_order": {"agree": 6, "disagree": 0}, "mean_difference": -42.5, "mean_absolute_difference_as_percent_of_the_mean_size": 16.1, "mean_absolute_difference_in_changes_between_members_as_percent_of_their_mean_size": 25.4}, "LDA against r²SCAN+rVV10": {"on_each_member's_sign": {"agree": 4, "disagree": 0}, "on_each_pair's_order": {"agree": 6, "disagree": 0}, "mean_difference": -40.3, "mean_absolute_difference_as_percent_of_the_mean_size": 15.3, "mean_absolute_difference_in_changes_between_members_as_percent_of_their_mean_size": 19.7}, "HSE06 against r²SCAN+rVV10": {"on_each_member's_sign": {"agree": 4, "disagree": 0}, "on_each_pair's_order": {"agree": 6, "disagree": 0}, "mean_difference": -5.37, "mean_absolute_difference_as_percent_of_the_mean_size": 2.0, "mean_absolute_difference_in_changes_between_members_as_percent_of_their_mean_size": 5.4}}}, {"quantity": "the barrier on the lowest free path found, in meV per formula unit", "methods_and_checks": ["DFT, from structures that the learned potential PET-MAD proposed. Each semilocal functional has its own relaxations, and any other method is a single point on those of r²SCAN+rVV10. A barrier is its top over the starting state, so it leaves out the larger climb from any lower structure on the way. On a free path the rows of atoms needn't reverse in step, so its barrier depends on the cell's size. The main method is r²SCAN+rVV10. The other methods have only the saddle that is highest in the main one. Barriers have no measured values. The nearest checks against measurements follow, for r²SCAN+rVV10. The steepest slope of a uniform reversal's energy against its polarisation, in stress-free cells, against alloy films' coercive fields: 4.0 times as large on 9 values (mark 50%). This missed our marks. In clamped AlScN it's 6 times. Films switch by nuclei and moving walls. That slope's relative changes, against those of coercive fields: the changes are 39% off; 12 of 14 go the right way. This met our marks."], "members": [{"member": "n = 0 (Al48N48)", "r²SCAN+rVV10": 95.0, "r²SCAN": 91.4, "PBEsol": 92.5, "LDA": 96.0, "HSE06": 92.0}, {"member": "n = 4 (Al44La4N48)", "r²SCAN+rVV10": 64.3, "r²SCAN": 59.8, "PBEsol": 64.5, "LDA": 67.6, "HSE06": 60.0}, {"member": "n = 8 (Al40La8N48)", "r²SCAN+rVV10": 43.3, "r²SCAN": 37.0, "PBEsol": 47.6, "LDA": 50.1, "HSE06": 37.9}, {"member": "n = 12 (Al36La12N48)", "r²SCAN+rVV10": 14.9, "r²SCAN": 11.4, "PBEsol": 18.7, "LDA": 20.0, "HSE06": 11.4}], "agreement": {"margin": 2.0, "all methods": {"on_each_member's_sign": {"agree": 4, "disagree": 0}, "on_each_pair's_order": {"agree": 6, "disagree": 0}}, "r²SCAN against r²SCAN+rVV10": {"on_each_member's_sign": {"agree": 4, "disagree": 0}, "on_each_pair's_order": {"agree": 6, "disagree": 0}, "mean_difference": -4.47, "mean_absolute_difference_as_percent_of_the_mean_size": 8.2, "mean_absolute_difference_in_changes_between_members_as_percent_of_their_mean_size": 3.6}, "PBEsol against r²SCAN+rVV10": {"on_each_member's_sign": {"agree": 4, "disagree": 0}, "on_each_pair's_order": {"agree": 6, "disagree": 0}, "mean_difference": 1.45, "mean_absolute_difference_as_percent_of_the_mean_size": 5.0, "mean_absolute_difference_in_changes_between_members_as_percent_of_their_mean_size": 9.2}, "LDA against r²SCAN+rVV10": {"on_each_member's_sign": {"agree": 4, "disagree": 0}, "on_each_pair's_order": {"agree": 6, "disagree": 0}, "mean_difference": 4.05, "mean_absolute_difference_as_percent_of_the_mean_size": 7.4, "mean_absolute_difference_in_changes_between_members_as_percent_of_their_mean_size": 7.3}, "HSE06 against r²SCAN+rVV10": {"on_each_member's_sign": {"agree": 4, "disagree": 0}, "on_each_pair's_order": {"agree": 6, "disagree": 0}, "mean_difference": -4.05, "mean_absolute_difference_as_percent_of_the_mean_size": 7.4, "mean_absolute_difference_in_changes_between_members_as_percent_of_their_mean_size": 3.1}}}, {"quantity": "the polarisation that reverses by the layered hexagonal structure, in μC/cm²", "methods_and_checks": ["DFT, from structures that the learned potential PET-MAD proposed. Each semilocal functional has its own relaxations, and any other method is a single point on those of r²SCAN+rVV10. The nearest checks against measurements follow, for r²SCAN+rVV10. The polarisation, against the remanent one of AlScN, AlBN, AlYN, AlGdN, GaScN and ZnMgO films: 7% off on 15 values (mark 10%); the changes are 37% off; 6 of 6 go the right way. This met our marks."], "members": [{"member": "n = 0 (Al48N48)", "r²SCAN+rVV10": 135.0, "r²SCAN": 134.7, "PBEsol": 133.8, "LDA": 136.0}, {"member": "n = 4 (Al44La4N48)", "r²SCAN+rVV10": 127.7, "r²SCAN": 127.4, "PBEsol": 126.6, "LDA": 128.6}, {"member": "n = 8 (Al40La8N48)", "r²SCAN+rVV10": 121.3, "r²SCAN": 120.9, "PBEsol": 120.1, "LDA": 122.2}, {"member": "n = 12 (Al36La12N48)", "r²SCAN+rVV10": 111.3, "r²SCAN": 110.7, "PBEsol": 110.8, "LDA": 112.7}], "agreement": {"margin": 0.3, "all methods": {"on_each_member's_sign": {"agree": 4, "disagree": 0}, "on_each_pair's_order": {"agree": 6, "disagree": 0}}, "r²SCAN against r²SCAN+rVV10": {"on_each_member's_sign": {"agree": 4, "disagree": 0}, "on_each_pair's_order": {"agree": 6, "disagree": 0}, "mean_difference": -0.4, "mean_absolute_difference_as_percent_of_the_mean_size": 0.3, "mean_absolute_difference_in_changes_between_members_as_percent_of_their_mean_size": 1.3}, "PBEsol against r²SCAN+rVV10": {"on_each_member's_sign": {"agree": 4, "disagree": 0}, "on_each_pair's_order": {"agree": 6, "disagree": 0}, "mean_difference": -1.0, "mean_absolute_difference_as_percent_of_the_mean_size": 0.8, "mean_absolute_difference_in_changes_between_members_as_percent_of_their_mean_size": 2.8}, "LDA against r²SCAN+rVV10": {"on_each_member's_sign": {"agree": 4, "disagree": 0}, "on_each_pair's_order": {"agree": 6, "disagree": 0}, "mean_difference": 1.05, "mean_absolute_difference_as_percent_of_the_mean_size": 0.8, "mean_absolute_difference_in_changes_between_members_as_percent_of_their_mean_size": 2.1}}}]}